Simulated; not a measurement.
{"material": "amorphous Nb₀.₈Ta₀.₂O₂.₅ on 4H-SiC", "family": "amorphous insulators on GaN and silicon carbide", "design": {"channel": "4H-SiC", "host": "Nb", "guest": "Ta", "share": 0.2, "nitrogen": 0}, "what": "one periodic stack of amorphous Nb₀.₈Ta₀.₂O₂.₅ and 4H-SiC(0001), with two interfaces", "formula": "Nb21Ta5C120H24O77Si120", "method": "Quenched from the melt with the learned potential PET-MAD, and partly relaxed in r²SCAN with the channel's inner planes held. The barriers use this stack's line-up, HSE06 edges for the channel, and dielectric-dependent PBE0 edges for the vibrating glass. The channel is two mirrored halves, whose backs are capped with hydrogen and face each other across a gap.", "check_against_measurements": {"summary": "Barriers for holes were compared with 18 photoemission values from three groups, mostly of simple oxides on GaN. A change of insulator within one group's values was 0.63 eV off, against 1.03 eV for predicting no change, but among the metal oxides alone it was hardly better than predicting no change. Barriers for electrons failed the same check (1.6 eV off, no better than no change), and oxynitrides, the interface's own dipole and the other properties are unchecked.", "properties": {"barrier for holes": {"bar": "missed, with an error in a change of 0.63 eV, where 0.5 was allowed and predicting no change gives 1.03", "least_change_taken_as_resolved": "0.65 eV"}}, "failed": {"barrier for electrons": "an error in a change of 1.63 eV, against a bar of 0.50 and 1.60 for predicting no change"}}, "known_limit": "Against 12 measured cases on GaN and SiC, ten of this method's conduction edges were within about 0.8 eV, as often high as low. MgO's was about 3 eV too low, and that of an oxide of Al and Ti 1.5 eV too high. So a change in the barrier for electrons between insulators was no better than predicting none.", "caveats": ["By our own rule, a cell is partly crystallised if its cations' strongest Bragg peak is over half a perfect crystal's. Glassy ones have 0.15 to 0.4 of it, and some lie between.", "The hybrid's gaps of these glasses can miss those of real films by about 2 eV either way. Silica's is 9.9 eV against a measured 8.9 (Afanas'ev and Stesmans, 2000), and MgO's barriers on GaN are 2.3 eV for holes and 0.1 for electrons, against a measured 1.2 and 2.8 (Supardan and colleagues, 2019)."], "quench_ps": 13.8, "partly_crystallised": false, "strongest_bragg_peak_of_the_cations": 0.411, "barriers_ev": {"electrons": 0.176, "holes": 1.817}, "r2scan_gap_at_one_k_point_ev": 2.179, "largest_force_left_ev_angstrom": 0.039, "structure_from_learned_potential": {"lattice_angstrom": [[9.228, 5.328, 0.0], [-9.228, 5.328, 0.0], [0.0, 0.0, 50.461]], "sites_fractional": [["Si", 0.9999, 0.5015, 0.5445], ["Si", 0.1691, 0.8376, 0.5418], ["Si", 0.9982, 0.9988, 0.5426], ["Si", 0.1632, 0.3316, 0.5437], ["Si", 0.3313, 0.6691, 0.5438], ["Si", 0.3338, 0.1693, 0.5446], ["Si", 0.5026, 0.5027, 0.5433], ["Si", 0.6642, 0.8343, 0.5414], ["Si", 0.4992, 0.0009, 0.5435], ["Si", 0.6673, 0.3385, 0.5436], ["Si", 0.8344, 0.6703, 0.5427], ["Si", 0.8351, 0.1675, 0.5434], ["C", 0.1652, 0.6667, 0.5308], ["C", 0.3361, 0.0053, 0.5304], ["C", 0.1661, 0.1663, 0.5313], ["C", 0.3327, 0.5009, 0.5324], ["C", 0.498, 0.834, 0.5305], ["C", 0.4994, 0.3347, 0.531], ["C", 0.667, 0.6685, 0.5301], ["C", 0.8327, 0.0007, 0.5301], ["C", 0.6674, 0.1692, 0.5323], ["C", 0.8348, 0.5029, 0.5312], ["C", 0.0003, 0.8347, 0.5304], ["C", 0.9996, 0.3355, 0.531], ["Si", 0.1661, 0.6661, 0.4934], ["Si", 0.3342, 0.0016, 0.4932], ["Si", 0.1667, 0.1665, 0.4935], ["Si", 0.3331, 0.5001, 0.4939], ["Si", 0.4992, 0.8333, 0.4931], ["Si", 0.4996, 0.3332, 0.4935], ["Si", 0.6666, 0.6667, 0.4929], ["Si", 0.8334, 0.0004, 0.4929], ["Si", 0.6666, 0.1672, 0.4938], ["Si", 0.8339, 0.5005, 0.4935], ["Si", 0.9999, 0.8335, 0.493], ["Si", 0.9999, 0.3339, 0.4935], ["C", 0.1667, 0.5, 0.4808], ["C", 0.3333, 0.8333, 0.4808], ["C", 0.1667, 1.0, 0.4808], ["C", 0.3333, 0.3333, 0.4808], ["C", 0.5, 0.6667, 0.4808], ["C", 0.5, 0.1667, 0.4808], ["C", 0.6667, 0.5, 0.4808], ["C", 0.8333, 0.8333, 0.4808], ["C", 0.6667, 1.0, 0.4808], ["C", 0.8333, 0.3333, 0.4808], ["C", 0.0, 0.6667, 0.4808], ["C", 0.0, 0.1667, 0.4808], ["Si", 0.1667, 0.5, 0.4433], ["Si", 0.3333, 0.8333, 0.4433], ["Si", 0.1667, 1.0, 0.4433], ["Si", 0.3333, 0.3333, 0.4433], ["Si", 0.5, 0.6667, 0.4433], ["Si", 0.5, 0.1667, 0.4433], ["Si", 0.6667, 0.5, 0.4433], ["Si", 0.8333, 0.8333, 0.4433], ["Si", 0.6667, 1.0, 0.4433], ["Si", 0.8333, 0.3333, 0.4433], ["Si", 0.0, 0.6667, 0.4433], ["Si", 0.0, 0.1667, 0.4433], ["C", 0.1667, 0.6667, 0.4308], ["C", 0.3333, 0.0, 0.4308], ["C", 0.1667, 0.1667, 0.4308], ["C", 0.3333, 0.5, 0.4308], ["C", 0.5, 0.8333, 0.4308], ["C", 0.5, 0.3333, 0.4308], ["C", 0.6667, 0.6667, 0.4308], ["C", 0.8333, 0.0, 0.4308], ["C", 0.6667, 0.1667, 0.4308], ["C", 0.8333, 0.5, 0.4308], ["C", 0.0, 0.8333, 0.4308], ["C", 0.0, 0.3333, 0.4308], ["Si", 0.1667, 0.6667, 0.3934], ["Si", 0.3333, 0.0, 0.3934], ["Si", 0.1667, 0.1667, 0.3934], ["Si", 0.3333, 0.5, 0.3934], ["Si", 0.5, 0.8333, 0.3934], ["Si", 0.5, 0.3333, 0.3934], ["Si", 0.6667, 0.6667, 0.3934], ["Si", 0.8333, 0.0, 0.3934], ["Si", 0.6667, 0.1667, 0.3934], ["Si", 0.8333, 0.5, 0.3934], ["Si", 0.0, 0.8333, 0.3934], ["Si", 0.0, 0.3333, 0.3934], ["C", 1.0, 0.5, 0.381], ["C", 0.1667, 0.8333, 0.381], ["C", 0.0, 0.0, 0.381], ["C", 0.1667, 0.3333, 0.381], ["C", 0.3333, 0.6667, 0.381], ["C", 0.3333, 0.1667, 0.381], ["C", 0.5, 0.5, 0.381], ["C", 0.6667, 0.8333, 0.381], ["C", 0.5, 1.0, 0.381], ["C", 0.6667, 0.3333, 0.381], ["C", 0.8333, 0.6667, 0.381], ["C", 0.8333, 0.1667, 0.381], ["Si", 1.0, 0.5, 0.3435], ["Si", 0.1667, 0.8333, 0.3435], ["Si", 0.0, 0.0, 0.3435], ["Si", 0.1667, 0.3333, 0.3435], ["Si", 0.3333, 0.6667, 0.3435], ["Si", 0.3333, 0.1667, 0.3435], ["Si", 0.5, 0.5, 0.3435], ["Si", 0.6667, 0.8333, 0.3435], ["Si", 0.5, 1.0, 0.3435], ["Si", 0.6667, 0.3333, 0.3435], ["Si", 0.8333, 0.6667, 0.3435], ["Si", 0.8333, 0.1667, 0.3435], ["C", 0.1667, 0.6667, 0.331], ["C", 0.3333, 0.0, 0.331], ["C", 0.1667, 0.1667, 0.331], ["C", 0.3333, 0.5, 0.331], ["C", 0.5, 0.8333, 0.331], ["C", 0.5, 0.3333, 0.331], ["C", 0.6667, 0.6667, 0.331], ["C", 0.8333, 0.0, 0.331], ["C", 0.6667, 0.1667, 0.331], ["C", 0.8333, 0.5, 0.331], ["C", 0.0, 0.8333, 0.331], ["C", 0.0, 0.3333, 0.331], ["H", 0.1667, 0.6667, 0.3098], ["H", 0.3333, 0.0, 0.3098], ["H", 0.1667, 0.1667, 0.3098], ["H", 0.3333, 0.5, 0.3098], ["H", 0.5, 0.8333, 0.3098], ["H", 0.5, 0.3333, 0.3098], ["H", 0.6667, 0.6667, 0.3098], ["H", 0.8333, 0.0, 0.3098], ["H", 0.6667, 0.1667, 0.3098], ["H", 0.8333, 0.5, 0.3098], ["H", 0.0, 0.8333, 0.3098], ["H", 0.0, 0.3333, 0.3098], ["Si", 0.0008, 0.505, 0.0009], ["Si", 0.1677, 0.8363, 0.0015], ["Si", 0.9996, 0.0029, 0.0007], ["Si", 0.17, 0.3382, 1.0], ["Si", 0.3309, 0.6691, 0.9998], ["Si", 0.335, 0.1693, 0.0001], ["Si", 0.5002, 0.5052, 0.0002], ["Si", 0.6695, 0.837, 0.9999], ["Si", 0.4982, 0.0058, 0.9985], ["Si", 0.6708, 0.3381, 0.0007], ["Si", 0.8309, 0.6677, 0.0005], ["Si", 0.8338, 0.1671, 0.0], ["C", 0.1672, 0.6693, 0.0133], ["C", 0.3335, 0.0031, 0.013], ["C", 0.1681, 0.1701, 0.0122], ["C", 0.3344, 0.5045, 0.0128], ["C", 0.5002, 0.8372, 0.0108], ["C", 0.5017, 0.3377, 0.0119], ["C", 0.6663, 0.6696, 0.0128], ["C", 0.8332, 0.0021, 0.0133], ["C", 0.6671, 0.1686, 0.012], ["C", 0.835, 0.5041, 0.0134], ["C", 0.9991, 0.8349, 0.0123], ["C", 0.0008, 0.3361, 0.0118], ["Si", 0.1669, 0.667, 0.0503], ["Si", 0.3336, 0.0006, 0.05], ["Si", 0.167, 0.1673, 0.0497], ["Si", 0.3336, 0.5009, 0.0499], ["Si", 0.5, 0.8342, 0.0492], ["Si", 0.5002, 0.3341, 0.0497], ["Si", 0.6665, 0.6671, 0.05], ["Si", 0.833, 0.0002, 0.0501], ["Si", 0.6665, 0.1665, 0.0496], ["Si", 0.8337, 0.5008, 0.0503], ["Si", 0.9997, 0.8335, 0.0499], ["Si", 0.0001, 0.3336, 0.0496], ["C", 0.1667, 0.5, 0.0623], ["C", 0.3333, 0.8333, 0.0623], ["C", 0.1667, 1.0, 0.0623], ["C", 0.3333, 0.3333, 0.0623], ["C", 0.5, 0.6667, 0.0623], ["C", 0.5, 0.1667, 0.0623], ["C", 0.6667, 0.5, 0.0623], ["C", 0.8333, 0.8333, 0.0623], ["C", 0.6667, 1.0, 0.0623], ["C", 0.8333, 0.3333, 0.0623], ["C", 0.0, 0.6667, 0.0623], ["C", 0.0, 0.1667, 0.0623], ["Si", 0.1667, 0.5, 0.0998], ["Si", 0.3333, 0.8333, 0.0998], ["Si", 0.1667, 1.0, 0.0998], ["Si", 0.3333, 0.3333, 0.0998], ["Si", 0.5, 0.6667, 0.0998], ["Si", 0.5, 0.1667, 0.0998], ["Si", 0.6667, 0.5, 0.0998], ["Si", 0.8333, 0.8333, 0.0998], ["Si", 0.6667, 1.0, 0.0998], ["Si", 0.8333, 0.3333, 0.0998], ["Si", 0.0, 0.6667, 0.0998], ["Si", 0.0, 0.1667, 0.0998], ["C", 0.1667, 0.6667, 0.1123], ["C", 0.3333, 0.0, 0.1123], ["C", 0.1667, 0.1667, 0.1123], ["C", 0.3333, 0.5, 0.1123], ["C", 0.5, 0.8333, 0.1123], ["C", 0.5, 0.3333, 0.1123], ["C", 0.6667, 0.6667, 0.1123], ["C", 0.8333, 0.0, 0.1123], ["C", 0.6667, 0.1667, 0.1123], ["C", 0.8333, 0.5, 0.1123], ["C", 0.0, 0.8333, 0.1123], ["C", 0.0, 0.3333, 0.1123], ["Si", 0.1667, 0.6667, 0.1497], ["Si", 0.3333, 0.0, 0.1497], ["Si", 0.1667, 0.1667, 0.1497], ["Si", 0.3333, 0.5, 0.1497], ["Si", 0.5, 0.8333, 0.1497], ["Si", 0.5, 0.3333, 0.1497], ["Si", 0.6667, 0.6667, 0.1497], ["Si", 0.8333, 0.0, 0.1497], ["Si", 0.6667, 0.1667, 0.1497], ["Si", 0.8333, 0.5, 0.1497], ["Si", 0.0, 0.8333, 0.1497], ["Si", 0.0, 0.3333, 0.1497], ["C", 1.0, 0.5, 0.1621], ["C", 0.1667, 0.8333, 0.1621], ["C", 0.0, 0.0, 0.1621], ["C", 0.1667, 0.3333, 0.1621], ["C", 0.3333, 0.6667, 0.1621], ["C", 0.3333, 0.1667, 0.1621], ["C", 0.5, 0.5, 0.1621], ["C", 0.6667, 0.8333, 0.1621], ["C", 0.5, 1.0, 0.1621], ["C", 0.6667, 0.3333, 0.1621], ["C", 0.8333, 0.6667, 0.1621], ["C", 0.8333, 0.1667, 0.1621], ["Si", 1.0, 0.5, 0.1996], ["Si", 0.1667, 0.8333, 0.1996], ["Si", 0.0, 0.0, 0.1996], ["Si", 0.1667, 0.3333, 0.1996], ["Si", 0.3333, 0.6667, 0.1996], ["Si", 0.3333, 0.1667, 0.1996], ["Si", 0.5, 0.5, 0.1996], ["Si", 0.6667, 0.8333, 0.1996], ["Si", 0.5, 1.0, 0.1996], ["Si", 0.6667, 0.3333, 0.1996], ["Si", 0.8333, 0.6667, 0.1996], ["Si", 0.8333, 0.1667, 0.1996], ["C", 0.1667, 0.6667, 0.2121], ["C", 0.3333, 0.0, 0.2121], ["C", 0.1667, 0.1667, 0.2121], ["C", 0.3333, 0.5, 0.2121], ["C", 0.5, 0.8333, 0.2121], ["C", 0.5, 0.3333, 0.2121], ["C", 0.6667, 0.6667, 0.2121], ["C", 0.8333, 0.0, 0.2121], ["C", 0.6667, 0.1667, 0.2121], ["C", 0.8333, 0.5, 0.2121], ["C", 0.0, 0.8333, 0.2121], ["C", 0.0, 0.3333, 0.2121], ["H", 0.1667, 0.6667, 0.2333], ["H", 0.3333, 0.0, 0.2333], ["H", 0.1667, 0.1667, 0.2333], ["H", 0.3333, 0.5, 0.2333], ["H", 0.5, 0.8333, 0.2333], ["H", 0.5, 0.3333, 0.2333], ["H", 0.6667, 0.6667, 0.2333], ["H", 0.8333, 0.0, 0.2333], ["H", 0.6667, 0.1667, 0.2333], ["H", 0.8333, 0.5, 0.2333], ["H", 0.0, 0.8333, 0.2333], ["H", 0.0, 0.3333, 0.2333], ["O", 0.8192, 0.8478, 0.925], ["O", 0.9555, 0.3114, 0.8782], ["Nb", 0.8346, 0.489, 0.9436], ["O", 0.3196, 0.358, 0.9181], ["Nb", 0.6893, 0.7875, 0.8484], ["O", 0.9292, 0.0475, 0.8749], ["O", 0.3328, 0.0048, 0.6177], ["O", 0.7583, 0.0638, 0.793], ["O", 0.5253, 0.5105, 0.5756], ["O", 0.696, 0.3556, 0.9688], ["O", 0.1069, 0.6458, 0.871], ["O", 0.9916, 0.331, 0.6217], ["O", 0.8575, 0.999, 0.6184], ["O", 0.3352, 0.1776, 0.5773], ["O", 0.272, 0.0389, 0.7536], ["Ta", 0.3239, 0.1727, 0.6162], ["Nb", 0.2027, 0.7613, 0.6535], ["O", 0.1911, 0.3552, 0.9679], ["O", 0.193, 0.5397, 0.9209], ["Ta", 0.8064, 0.8397, 0.5967], ["O", 0.4991, 0.3551, 0.6211], ["O", 0.3227, 0.8714, 0.9245], ["Nb", 0.2493, 0.0264, 0.6828], ["O", 0.4861, 0.0203, 0.9667], ["O", 0.1105, 0.8732, 0.6582], ["O", 0.5713, 0.0435, 0.7484], ["O", 0.6714, 0.1996, 0.8731], ["O", 0.3274, 0.6876, 0.5762], ["O", 0.5655, 0.3145, 0.756], ["Nb", 0.109, 0.0777, 0.8926], ["O", 0.5261, 0.3741, 0.8712], ["O", 0.6553, 0.9395, 0.8605], ["Nb", 0.9968, 0.1897, 0.6013], ["Nb", 0.3252, 0.4797, 0.9407], ["Nb", 0.0839, 0.0667, 0.7456], ["O", 0.7416, 0.0521, 0.9153], ["O", 0.9922, 0.9073, 0.7722], ["O", 0.5167, 0.6161, 0.8468], ["O", 0.0008, 0.5221, 0.9683], ["O", 0.6968, 0.5283, 0.9236], ["O", 0.8096, 0.4833, 0.6213], ["O", 0.7104, 0.6768, 0.6189], ["O", 0.1434, 0.3131, 0.5758], ["O", 0.252, 0.4803, 0.865], ["O", 0.2195, 0.0539, 0.9209], ["Nb", 0.9895, 0.512, 0.616], ["O", 0.1463, 0.1654, 0.6181], ["O", 0.0769, 0.8959, 0.8798], ["O", 0.5229, 0.2146, 0.9185], ["Nb", 0.7718, 0.12, 0.7608], ["O", 0.4865, 0.9832, 0.576], ["Nb", 0.6738, 0.6804, 0.9402], ["Ta", 0.3252, 0.8413, 0.5967], ["O", 0.7118, 0.607, 0.7783], ["O", 0.839, 0.1533, 0.9677], ["O", 0.4246, 0.1364, 0.7053], ["O", 0.6958, 0.3664, 0.8096], ["O", 0.0275, 0.1463, 0.9218], ["O", 0.9801, 0.9856, 0.5754], ["O", 0.9682, 0.7373, 0.8299], ["O", 0.812, 0.3603, 0.9186], ["O", 0.0691, 0.5634, 0.6545], ["Ta", 0.6619, 0.3478, 0.8897], ["O", 0.6655, 0.8332, 0.5745], ["O", 0.3044, 0.871, 0.6838], ["O", 0.3142, 0.1637, 0.6564], ["O", 0.4985, 0.5222, 0.9674], ["O", 0.0099, 0.6549, 0.9259], ["O", 0.6879, 0.8391, 0.9674], ["Nb", 0.8861, 0.7428, 0.7924], ["O", 0.9963, 0.4986, 0.5774], ["O", 0.3105, 0.6606, 0.9671], ["O", 0.1846, 0.2376, 0.7575], ["Nb", 0.9601, 0.7089, 0.8647], ["O", 0.9003, 0.0685, 0.7428], ["O", 0.9419, 0.6066, 0.7843], ["Nb", 0.3835, 0.4042, 0.8525], ["O", 0.505, 0.6501, 0.9249], ["O", 0.8498, 0.1632, 0.5756], ["Nb", 0.1147, 0.4888, 0.884], ["Nb", 0.7871, 0.1037, 0.8807], ["O", 0.8127, 0.654, 0.968], ["O", 0.783, 0.8185, 0.8172], ["O", 0.3441, 0.169, 0.9679], ["Nb", 0.651, 0.4908, 0.6006], ["O", 0.8285, 0.681, 0.5756], ["O", 0.3634, 0.7884, 0.6314], ["O", 0.1847, 0.8502, 0.5735], ["O", 0.9889, 0.0048, 0.9687], ["Nb", 0.3831, 0.0744, 0.9388], ["Ta", 0.8712, 0.0331, 0.9431], ["Nb", 0.456, 0.1312, 0.7414], ["O", 0.8296, 0.3185, 0.7627], ["Nb", 0.7452, 0.4303, 0.7781], ["O", 0.1276, 0.0421, 0.7078], ["Nb", 0.1877, 0.7119, 0.942], ["O", 0.2335, 0.2154, 0.8704], ["O", 0.1746, 0.8323, 0.969], ["O", 0.7918, 0.7383, 0.8713], ["O", 0.6707, 0.3629, 0.5758], ["O", 0.1179, 0.7144, 0.6142], ["O", 0.8241, 0.5109, 0.8751], ["O", 0.3581, 0.3435, 0.8209]]}, "structure_after_r2scan": {"lattice_angstrom": [[9.228, 5.328, 0.0], [-9.228, 5.328, 0.0], [0.0, 0.0, 50.461]], "sites_fractional": [["Si", 0.9993, 0.4995, 0.5441], ["Si", 0.1687, 0.8352, 0.5418], ["Si", 0.9975, 0.9971, 0.5423], ["Si", 0.1625, 0.3295, 0.5434], ["Si", 0.3313, 0.6673, 0.5433], ["Si", 0.3331, 0.1676, 0.5446], ["Si", 0.5015, 0.5007, 0.543], ["Si", 0.6641, 0.8328, 0.5411], ["Si", 0.4986, 0.9989, 0.5432], ["Si", 0.6665, 0.3369, 0.5434], ["Si", 0.8338, 0.6683, 0.5425], ["Si", 0.8342, 0.1658, 0.543], ["C", 0.1649, 0.6652, 0.5306], ["C", 0.3351, 0.0034, 0.5305], ["C", 0.1656, 0.1648, 0.5312], ["C", 0.332, 0.499, 0.5322], ["C", 0.4983, 0.8326, 0.5302], ["C", 0.4986, 0.333, 0.5308], ["C", 0.6664, 0.6669, 0.5299], ["C", 0.8321, 0.9992, 0.5299], ["C", 0.6667, 0.1678, 0.5321], ["C", 0.8342, 0.5014, 0.531], ["C", 0.0003, 0.8331, 0.5303], ["C", 0.9991, 0.334, 0.5307], ["Si", 0.166, 0.6658, 0.4933], ["Si", 0.334, 0.0013, 0.4933], ["Si", 0.1666, 0.1661, 0.4935], ["Si", 0.3329, 0.4997, 0.4938], ["Si", 0.4993, 0.8331, 0.493], ["Si", 0.4994, 0.3328, 0.4935], ["Si", 0.6666, 0.6664, 0.4929], ["Si", 0.8333, 0.0, 0.4929], ["Si", 0.6665, 0.1669, 0.4937], ["Si", 0.8338, 0.5004, 0.4934], ["Si", 1.0, 0.8332, 0.493], ["Si", 0.9998, 0.3336, 0.4934], ["C", 0.1667, 0.5, 0.4808], ["C", 0.3333, 0.8333, 0.4808], ["C", 0.1667, 1.0, 0.4808], ["C", 0.3333, 0.3333, 0.4808], ["C", 0.5, 0.6667, 0.4808], ["C", 0.5, 0.1667, 0.4808], ["C", 0.6667, 0.5, 0.4808], ["C", 0.8333, 0.8333, 0.4808], ["C", 0.6667, 1.0, 0.4808], ["C", 0.8333, 0.3333, 0.4808], ["C", 0.0, 0.6667, 0.4808], ["C", 0.0, 0.1667, 0.4808], ["Si", 0.1667, 0.5, 0.4433], ["Si", 0.3333, 0.8333, 0.4433], ["Si", 0.1667, 1.0, 0.4433], ["Si", 0.3333, 0.3333, 0.4433], ["Si", 0.5, 0.6667, 0.4433], ["Si", 0.5, 0.1667, 0.4433], ["Si", 0.6667, 0.5, 0.4433], ["Si", 0.8333, 0.8333, 0.4433], ["Si", 0.6667, 1.0, 0.4433], ["Si", 0.8333, 0.3333, 0.4433], ["Si", 0.0, 0.6667, 0.4433], ["Si", 0.0, 0.1667, 0.4433], ["C", 0.1667, 0.6667, 0.4308], ["C", 0.3333, 0.0, 0.4308], ["C", 0.1667, 0.1667, 0.4308], ["C", 0.3333, 0.5, 0.4308], ["C", 0.5, 0.8333, 0.4308], ["C", 0.5, 0.3333, 0.4308], ["C", 0.6667, 0.6667, 0.4308], ["C", 0.8333, 0.0, 0.4308], ["C", 0.6667, 0.1667, 0.4308], ["C", 0.8333, 0.5, 0.4308], ["C", 0.0, 0.8333, 0.4308], ["C", 0.0, 0.3333, 0.4308], ["Si", 0.1667, 0.6667, 0.3934], ["Si", 0.3333, 0.0, 0.3934], ["Si", 0.1667, 0.1667, 0.3934], ["Si", 0.3333, 0.5, 0.3934], ["Si", 0.5, 0.8333, 0.3934], ["Si", 0.5, 0.3333, 0.3934], ["Si", 0.6667, 0.6667, 0.3934], ["Si", 0.8333, 0.0, 0.3934], ["Si", 0.6667, 0.1667, 0.3934], ["Si", 0.8333, 0.5, 0.3934], ["Si", 0.0, 0.8333, 0.3934], ["Si", 0.0, 0.3333, 0.3934], ["C", 1.0, 0.5, 0.381], ["C", 0.1667, 0.8333, 0.381], ["C", 0.0, 0.0, 0.381], ["C", 0.1667, 0.3333, 0.381], ["C", 0.3333, 0.6667, 0.381], ["C", 0.3333, 0.1667, 0.381], ["C", 0.5, 0.5, 0.381], ["C", 0.6667, 0.8333, 0.381], ["C", 0.5, 1.0, 0.381], ["C", 0.6667, 0.3333, 0.381], ["C", 0.8333, 0.6667, 0.381], ["C", 0.8333, 0.1667, 0.381], ["Si", 1.0, 0.5, 0.3435], ["Si", 0.1667, 0.8333, 0.3435], ["Si", 0.0, 0.0, 0.3435], ["Si", 0.1667, 0.3333, 0.3435], ["Si", 0.3333, 0.6667, 0.3435], ["Si", 0.3333, 0.1667, 0.3435], ["Si", 0.5, 0.5, 0.3435], ["Si", 0.6667, 0.8333, 0.3435], ["Si", 0.5, 1.0, 0.3435], ["Si", 0.6667, 0.3333, 0.3435], ["Si", 0.8333, 0.6667, 0.3435], ["Si", 0.8333, 0.1667, 0.3435], ["C", 0.1667, 0.6667, 0.331], ["C", 0.3333, 0.0, 0.331], ["C", 0.1667, 0.1667, 0.331], ["C", 0.3333, 0.5, 0.331], ["C", 0.5, 0.8333, 0.331], ["C", 0.5, 0.3333, 0.331], ["C", 0.6667, 0.6667, 0.331], ["C", 0.8333, 0.0, 0.331], ["C", 0.6667, 0.1667, 0.331], ["C", 0.8333, 0.5, 0.331], ["C", 0.0, 0.8333, 0.331], ["C", 0.0, 0.3333, 0.331], ["H", 0.1667, 0.6667, 0.3098], ["H", 0.3333, 0.0, 0.3098], ["H", 0.1667, 0.1667, 0.3098], ["H", 0.3333, 0.5, 0.3098], ["H", 0.5, 0.8333, 0.3098], ["H", 0.5, 0.3333, 0.3098], ["H", 0.6667, 0.6667, 0.3098], ["H", 0.8333, 0.0, 0.3098], ["H", 0.6667, 0.1667, 0.3098], ["H", 0.8333, 0.5, 0.3098], ["H", 0.0, 0.8333, 0.3098], ["H", 0.0, 0.3333, 0.3098], ["Si", 0.9994, 0.5009, 0.0007], ["Si", 0.1673, 0.8323, 0.0009], ["Si", 0.9994, 0.999, 0.0006], ["Si", 0.1695, 0.3339, 0.9999], ["Si", 0.3298, 0.6641, 0.9997], ["Si", 0.334, 0.1649, 1.0], ["Si", 0.4998, 0.5014, 0.0003], ["Si", 0.6692, 0.8333, 0.9998], ["Si", 0.4975, 0.0005, 0.9988], ["Si", 0.6694, 0.3337, 0.0008], ["Si", 0.8305, 0.6635, 0.0004], ["Si", 0.8333, 0.1631, 0.9995], ["C", 0.1664, 0.6659, 0.013], ["C", 0.3327, 0.9991, 0.0129], ["C", 0.1675, 0.1662, 0.0121], ["C", 0.3337, 0.5006, 0.0127], ["C", 0.4997, 0.8328, 0.0107], ["C", 0.5007, 0.3338, 0.0118], ["C", 0.6662, 0.6664, 0.0127], ["C", 0.833, 0.9989, 0.013], ["C", 0.6668, 0.1648, 0.0118], ["C", 0.8339, 0.5002, 0.0134], ["C", 0.9992, 0.8314, 0.012], ["C", 0.0002, 0.3326, 0.0114], ["Si", 0.1667, 0.6665, 0.0501], ["Si", 0.3333, 0.9998, 0.0499], ["Si", 0.1669, 0.1666, 0.0497], ["Si", 0.3335, 0.5003, 0.0499], ["Si", 0.4999, 0.8333, 0.0492], ["Si", 0.5, 0.3335, 0.0497], ["Si", 0.6665, 0.6667, 0.0499], ["Si", 0.8329, 0.9997, 0.05], ["Si", 0.6666, 0.1659, 0.0495], ["Si", 0.8335, 0.5002, 0.0503], ["Si", 0.9997, 0.8328, 0.0498], ["Si", 0.9999, 0.333, 0.0495], ["C", 0.1667, 0.5, 0.0623], ["C", 0.3333, 0.8333, 0.0623], ["C", 0.1667, 1.0, 0.0623], ["C", 0.3333, 0.3333, 0.0623], ["C", 0.5, 0.6667, 0.0623], ["C", 0.5, 0.1667, 0.0623], ["C", 0.6667, 0.5, 0.0623], ["C", 0.8333, 0.8333, 0.0623], ["C", 0.6667, 1.0, 0.0623], ["C", 0.8333, 0.3333, 0.0623], ["C", 0.0, 0.6667, 0.0623], ["C", 0.0, 0.1667, 0.0623], ["Si", 0.1667, 0.5, 0.0998], ["Si", 0.3333, 0.8333, 0.0998], ["Si", 0.1667, 1.0, 0.0998], ["Si", 0.3333, 0.3333, 0.0998], ["Si", 0.5, 0.6667, 0.0998], ["Si", 0.5, 0.1667, 0.0998], ["Si", 0.6667, 0.5, 0.0998], ["Si", 0.8333, 0.8333, 0.0998], ["Si", 0.6667, 1.0, 0.0998], ["Si", 0.8333, 0.3333, 0.0998], ["Si", 0.0, 0.6667, 0.0998], ["Si", 0.0, 0.1667, 0.0998], ["C", 0.1667, 0.6667, 0.1123], ["C", 0.3333, 0.0, 0.1123], ["C", 0.1667, 0.1667, 0.1123], ["C", 0.3333, 0.5, 0.1123], ["C", 0.5, 0.8333, 0.1123], ["C", 0.5, 0.3333, 0.1123], ["C", 0.6667, 0.6667, 0.1123], ["C", 0.8333, 0.0, 0.1123], ["C", 0.6667, 0.1667, 0.1123], ["C", 0.8333, 0.5, 0.1123], ["C", 0.0, 0.8333, 0.1123], ["C", 0.0, 0.3333, 0.1123], ["Si", 0.1667, 0.6667, 0.1497], ["Si", 0.3333, 0.0, 0.1497], ["Si", 0.1667, 0.1667, 0.1497], ["Si", 0.3333, 0.5, 0.1497], ["Si", 0.5, 0.8333, 0.1497], ["Si", 0.5, 0.3333, 0.1497], ["Si", 0.6667, 0.6667, 0.1497], ["Si", 0.8333, 0.0, 0.1497], ["Si", 0.6667, 0.1667, 0.1497], ["Si", 0.8333, 0.5, 0.1497], ["Si", 0.0, 0.8333, 0.1497], ["Si", 0.0, 0.3333, 0.1497], ["C", 1.0, 0.5, 0.1621], ["C", 0.1667, 0.8333, 0.1621], ["C", 0.0, 0.0, 0.1621], ["C", 0.1667, 0.3333, 0.1621], ["C", 0.3333, 0.6667, 0.1621], ["C", 0.3333, 0.1667, 0.1621], ["C", 0.5, 0.5, 0.1621], ["C", 0.6667, 0.8333, 0.1621], ["C", 0.5, 1.0, 0.1621], ["C", 0.6667, 0.3333, 0.1621], ["C", 0.8333, 0.6667, 0.1621], ["C", 0.8333, 0.1667, 0.1621], ["Si", 1.0, 0.5, 0.1996], ["Si", 0.1667, 0.8333, 0.1996], ["Si", 0.0, 0.0, 0.1996], ["Si", 0.1667, 0.3333, 0.1996], ["Si", 0.3333, 0.6667, 0.1996], ["Si", 0.3333, 0.1667, 0.1996], ["Si", 0.5, 0.5, 0.1996], ["Si", 0.6667, 0.8333, 0.1996], ["Si", 0.5, 1.0, 0.1996], ["Si", 0.6667, 0.3333, 0.1996], ["Si", 0.8333, 0.6667, 0.1996], ["Si", 0.8333, 0.1667, 0.1996], ["C", 0.1667, 0.6667, 0.2121], ["C", 0.3333, 0.0, 0.2121], ["C", 0.1667, 0.1667, 0.2121], ["C", 0.3333, 0.5, 0.2121], ["C", 0.5, 0.8333, 0.2121], ["C", 0.5, 0.3333, 0.2121], ["C", 0.6667, 0.6667, 0.2121], ["C", 0.8333, 0.0, 0.2121], ["C", 0.6667, 0.1667, 0.2121], ["C", 0.8333, 0.5, 0.2121], ["C", 0.0, 0.8333, 0.2121], ["C", 0.0, 0.3333, 0.2121], ["H", 0.1667, 0.6667, 0.2333], ["H", 0.3333, 0.0, 0.2333], ["H", 0.1667, 0.1667, 0.2333], ["H", 0.3333, 0.5, 0.2333], ["H", 0.5, 0.8333, 0.2333], ["H", 0.5, 0.3333, 0.2333], ["H", 0.6667, 0.6667, 0.2333], ["H", 0.8333, 0.0, 0.2333], ["H", 0.6667, 0.1667, 0.2333], ["H", 0.8333, 0.5, 0.2333], ["H", 0.0, 0.8333, 0.2333], ["H", 0.0, 0.3333, 0.2333], ["O", 0.8248, 0.8356, 0.9251], ["O", 0.9382, 0.2738, 0.8793], ["Nb", 0.8272, 0.4775, 0.9433], ["O", 0.3231, 0.3482, 0.9182], ["Nb", 0.6724, 0.7386, 0.8439], ["O", 0.9239, 0.0161, 0.8745], ["O", 0.3363, 0.0018, 0.6167], ["O", 0.6931, 0.9385, 0.7885], ["O", 0.522, 0.5069, 0.5753], ["O", 0.6911, 0.3466, 0.9686], ["O", 0.0957, 0.601, 0.8703], ["O", 0.989, 0.3235, 0.6208], ["O", 0.8532, 0.9948, 0.6179], ["O", 0.3345, 0.1751, 0.5772], ["O", 0.2451, 0.9481, 0.7482], ["Ta", 0.3235, 0.1672, 0.6164], ["Nb", 0.2054, 0.7445, 0.6536], ["O", 0.1899, 0.3448, 0.9676], ["O", 0.1872, 0.5203, 0.9213], ["Ta", 0.8048, 0.8352, 0.5966], ["O", 0.4981, 0.35, 0.6211], ["O", 0.3191, 0.8501, 0.9243], ["Nb", 0.245, 0.0085, 0.6824], ["O", 0.4839, 0.0077, 0.9667], ["O", 0.1166, 0.8603, 0.6561], ["O", 0.5496, 0.9628, 0.7405], ["O", 0.6553, 0.1563, 0.8725], ["O", 0.3286, 0.6843, 0.5757], ["O", 0.5382, 0.2168, 0.7599], ["Nb", 0.0931, 0.0335, 0.8936], ["O", 0.5194, 0.3348, 0.8703], ["O", 0.6569, 0.9023, 0.8565], ["Nb", 0.9944, 0.1824, 0.6006], ["Nb", 0.326, 0.4686, 0.9409], ["Nb", 0.0538, 0.9735, 0.7453], ["O", 0.731, 0.0179, 0.914], ["O", 0.9584, 0.7925, 0.7668], ["O", 0.4986, 0.5698, 0.8459], ["O", 0.9972, 0.5157, 0.968], ["O", 0.6938, 0.5205, 0.9239], ["O", 0.8102, 0.4833, 0.6203], ["O", 0.7033, 0.6715, 0.6184], ["O", 0.1418, 0.3095, 0.5755], ["O", 0.2343, 0.431, 0.8661], ["O", 0.2011, 0.0175, 0.9228], ["Nb", 0.9877, 0.5045, 0.6154], ["O", 0.1445, 0.1576, 0.6173], ["O", 0.0625, 0.8532, 0.8795], ["O", 0.509, 0.1852, 0.9183], ["Nb", 0.7352, 0.0187, 0.7578], ["O", 0.4858, 0.9796, 0.5755], ["Nb", 0.673, 0.6726, 0.9406], ["Ta", 0.3261, 0.837, 0.5963], ["O", 0.6842, 0.5024, 0.7806], ["O", 0.8377, 0.1466, 0.967], ["O", 0.4196, 0.1121, 0.705], ["O", 0.6794, 0.2633, 0.8125], ["O", 0.0224, 0.1284, 0.9209], ["O", 0.9774, 0.9825, 0.5751], ["O", 0.9573, 0.6784, 0.8289], ["O", 0.7996, 0.3396, 0.9193], ["O", 0.0684, 0.548, 0.6535], ["Ta", 0.6504, 0.3039, 0.8897], ["O", 0.6658, 0.8307, 0.5743], ["O", 0.2988, 0.8505, 0.6844], ["O", 0.3085, 0.1497, 0.6564], ["O", 0.4995, 0.5161, 0.9674], ["O", 0.0047, 0.6354, 0.9246], ["O", 0.6884, 0.8338, 0.967], ["Nb", 0.8611, 0.6484, 0.7917], ["O", 0.9946, 0.4943, 0.5769], ["O", 0.3067, 0.6497, 0.967], ["O", 0.1398, 0.1267, 0.7636], ["Nb", 0.95, 0.6658, 0.8644], ["O", 0.8696, 0.9722, 0.7412], ["O", 0.9178, 0.509, 0.7866], ["Nb", 0.3694, 0.3588, 0.8538], ["O", 0.5043, 0.6416, 0.9249], ["O", 0.8478, 0.1598, 0.5751], ["Nb", 0.1023, 0.4478, 0.8852], ["Nb", 0.7754, 0.0617, 0.8792], ["O", 0.8123, 0.6462, 0.9678], ["O", 0.7624, 0.7403, 0.8132], ["O", 0.3423, 0.1591, 0.9677], ["Nb", 0.6474, 0.4871, 0.6002], ["O", 0.8265, 0.6777, 0.5753], ["O", 0.366, 0.7821, 0.6309], ["O", 0.1828, 0.8434, 0.5736], ["O", 0.9899, 0.9978, 0.9685], ["Nb", 0.3718, 0.0507, 0.9404], ["Ta", 0.8693, 0.0222, 0.9432], ["Nb", 0.4352, 0.0545, 0.7392], ["O", 0.8036, 0.2178, 0.7636], ["Nb", 0.7246, 0.33, 0.7811], ["O", 0.1118, 0.0043, 0.7066], ["Nb", 0.1816, 0.6943, 0.942], ["O", 0.2261, 0.1701, 0.8727], ["O", 0.1763, 0.8268, 0.9682], ["O", 0.7827, 0.7039, 0.8671], ["O", 0.6686, 0.3598, 0.5756], ["O", 0.1206, 0.7058, 0.614], ["O", 0.8103, 0.4741, 0.8751], ["O", 0.337, 0.2917, 0.8227]]}, "definitions": "The barrier for holes is the channel's valence edge less the insulator's, and that for electrons is the insulator's conduction edge less the channel's. By our own rule, the glass's valence edge passes over one filled level for every 20 anions, which in oxides usually puts it 0.2 to 0.7 eV under the highest, and with nitrogen can put it further. Its conduction edge passes over up to as many empty levels that are spread over fewer than ten atoms.", "run_times": ["r²SCAN and HSE06 on the channel's crystal (8 atoms): 8 s on 16 vCPUs (Intel Xeon).", "melt, quench and vibrations of the glass with PET-MAD, 6 runs (105 atoms): 850 to 2,890 s each on 4 vCPUs (AMD EPYC, Intel Xeon).", "r²SCAN relaxation of the glass in the DFT code, 6 runs (105 atoms): 214 to 764 s each on 16 vCPUs (AMD EPYC, Intel Xeon).", "levels of the glass in the DFT code, once with HSE06 and twice with dielectric-dependent PBE0, 6 runs (105 atoms): 308 to 757 s each on 16 vCPUs (AMD EPYC, Intel Xeon).", "melt and quench of the insulator on the channel with PET-MAD, 10 runs (271 atoms): 1,265 to 3,935 s each on 16 vCPUs (AMD EPYC).", "r²SCAN relaxation of the stack in the DFT code, 10 runs (367 atoms): 213 to 912 s each on 16 vCPUs (AMD EPYC, Intel Xeon)."]}